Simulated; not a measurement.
{"compound": "Dy(hfac)3(C4H6N2)2", "formula": "C23H15DyF18N4O6", "g_per_mol": 947.9, "ligands_with_charges_guessed_from_their_bond_lengths": {"hfac": "FC(F)(F)C(=O)C=C([O-])C(F)(F)F, bound by 2 O", "C4H6N2": "Cn1ccnc1, bound by 1 N"}, "crystal": "The start is a measured structure (at 113 K, Yao et al., 2017, doi:10.1039/C6RA25038F; COD 7227425). Some of its sites were disordered, and only one of each was kept. As it's used here, it's in C2/c and is made of molecules, with 2 C23H15DyF18N4O6 in a primitive cell.", "method": "Plane-wave PAW DFT in VASP 6.6.1, at 520 eV, without spin–orbit coupling. rev-vdW-DF2 relaxed the crystal, with its cell and in its starting symmetry unless a mode at Γ proved clearly unstable, and the free molecule. r²SCAN-D4, r²SCAN+rVV10 and, in all but the dearest crystals, PBE0-D4 are single points on those structures. The compound is taken to stay this crystal and to evaporate whole: melting, other crystal forms, the loss of a ligand and decomposition weren't calculated, so a value doesn't show that it can be sublimed. Each molecule is in a cube that keeps it over 9 Å from its images, with a dipole correction. The crystal's k-mesh is 2×2×1 for its energies, in a primitive cell of 10.6×10.6×17.6 Å, and repeats over at least 10.5 Å for its relaxation. PBE0's exact exchange is cut off at 7 Å in both phases. No larger or smaller molecule was tried in the vapour. Every method shares rev-vdW-DF2's harmonic vibrations. The crystal has no thermal expansion or disorder, which overstates the entropy of sublimation and the pressure. The gas is ideal, with one conformer and any mirror image. Above its melting point the real pressure is the liquid's, which is lower. The vibrations come from finite differences, of 0.007 Å in the gas and 0.007 Å in the crystal, in a cell of 134 atoms at one k-point, with Phonopy and no dipole–dipole correction. Imaginary modes count as real, and none as under 8 cm⁻¹. By our own approximation, each group that can turn has a weak further spring, so that its entropy tends to a free rotor's and doesn't grow without limit.", "known_errors": ["In a check against measurements, rev-vdW-DF2 met our marks for enthalpies and temperatures, but missed our mark for changes between like compounds. They're mostly halides, carbonyls, cyclopentadienyls and β-diketonates, with no amide or alkoxide. Some vibrations, single points and gases' shapes were redone after its first scores.", "On 69 measured crystals the enthalpy's mean error was 13% in rev-vdW-DF2, 13% in r²SCAN-D4, 19% in r²SCAN+rVV10 and 11% in PBE0-D4, with biases of +8%, +3%, +17% and +3%. Part of that is the measurements', as two of one compound differ by 13% on average, in the 39 that have several. In rev-vdW-DF2 the change between 92 like pairs was off by 14 kJ/mol (81% of its mean size), with the right sign in 40 of the 53 changes of 10 kJ/mol or more.", "On 29, the kelvins at which a measured pressure is reached were off by 8%, 12%, 8% and 12%, in that order of methods, and the pressures by a mean 1.0, 1.6, 1.0 and 1.7 powers of ten. For the 16 metal-organics, hypothetical packings included, log10 of the calculated pressure over the measured one averaged +1.2, +1.9, +0.1 and +2.4, and 9 M(acac)3's entropies of sublimation were 12 to 20% too high, which r²SCAN+rVV10's high enthalpies offset.", "Hypothetical packings were off by 24% in 25 enthalpies and 15% in 6 temperatures, in rev-vdW-DF2. The worst temperature, ZrBr4's, was off by -44%.", "A second DFT program, our DFT code, repeated 44 early crystals' static energies on the same structures. It differed by a mean 1.5% in r²SCAN+rVV10, but was always lower in rev-vdW-DF2: by 4 to 7% for compounds with carbon, and by up to 18% for halides.", "In small crystals, 680 eV (six tested) or finer grids (five) moved the static energies by 0.6% at most. Another 3 Å on the least vacuum and the mesh's least repeat (eleven) moved them by up to 0.3%, or 2% in SbI3. A larger cell for the vibrations moved six crystals' entropies by up to 1.6%, and their lowest optical modes by up to 7%, but in 39 whose first cell had forces of over 0.04 eV/Å it moved the entropy by up to 6%, and in 17 of those a low mode by 10 to 58%. ", "For a random 30 early molecules of over 35 atoms, a longer search of the gas's shapes, from another seed, gained at most 0.6 kJ/mol (0.3% of the static energy). "], "spin": {"net_unpaired_electrons": "0", "about": "No other spin of the crystal's own molecule was calculated. The 4f shell of Dy is held in the core, and isn't counted."}, "sublimation": [{"change": "Dy(hfac)3(C4H6N2)2, crystal → Dy(hfac)3(C4H6N2)2, gas", "static_energy_kJ_per_mol": {"rev-vdW-DF2": 165.8, "r²SCAN-D4": 162.1, "r²SCAN+rVV10": 194.4, "PBE0-D4": 147.3, "range": "47.1 kJ/mol, 28% of their mean size"}, "enthalpy_at_298_K_kJ_per_mol": {"rev-vdW-DF2": 158.9, "r²SCAN-D4": 155.2, "r²SCAN+rVV10": 187.5, "PBE0-D4": 140.4, "range": "47.1 kJ/mol, 29% of their mean size"}, "entropy_at_298_K_and_1_bar_J_per_mol_K": 343, "zero_point_change_kJ_per_mol": -6.6}], "vapour_pressure_over_the_crystal": {"°C": [25, 75, 125, 175], "log10_Pa": {"r²SCAN-D4": [-0.4, 2.5, 4.7], "r²SCAN+rVV10": [-9.9, -5.2, -1.7, 1.0], "PBE0-D4": [-1.7, 1.8, 4.4, 6.5]}, "K_at_which_it_is_133_Pa_(1_Torr)": {"rev-vdW-DF2": 400, "r²SCAN-D4": 391, "r²SCAN+rVV10": 474, "PBE0-D4": 353, "range": "121 K, 30% of their mean size"}}, "parts_of_the_first_static_energy_kJ_per_mol": {"parting_the_rigid_molecules_in_rev-vdW-DF2": 181.2, "their_relaxing_in_the_gas_in_rev-vdW-DF2": -15.4, "the_D4_term_of_r²SCAN-D4": 93.4, "the_D4_term_of_PBE0-D4": 150.6}, "in_rev-vdW-DF2": {"mean_bonds_Å": {"measured": {"Dy–O": 2.35, "Dy–N": 2.466}, "relaxed_crystal": {"Dy–O": 2.352, "Dy–N": 2.455}, "gas": {"Dy–O": 2.34, "Dy–N": 2.481}}, "crystal": {"density_g_per_cm3": 1.941, "short_contacts_between_molecules_Å": {"F···H": 2.34, "C···C": 3.37, "F···C": 3.12, "Dy···C": 4.37}, "lowest_optical_modes_at_Γ_cm-1": "13 15 21 21 22 22 26 27 29 29 30 32", "space_group": "C2/c", "hall_symbol": "-C 2yc", "cell_Å_and_degrees": [18.446, 10.626, 17.791, 90.0, 111.555, 90.0], "fractional_sites": "Dy 0.0000 0.4455 0.7500; F 0.1306 0.8600 0.7960; F 0.1690 0.8060 0.9239; F 0.7522 0.3046 0.8615; F 0.8320 0.8843 0.8580; F 0.7502 0.7307 0.8021; F 0.7731 0.7843 0.9281; F 0.0796 0.0830 0.9526; F 0.9545 0.1135 0.9259; F 0.9934 0.9477 0.8773; O 0.0810 0.6202 0.8062; O 0.1286 0.3728 0.8030; O 0.0025 0.2694 0.8314; N 0.5989 0.0343 0.5526; N 0.0407 0.5213 0.6412; C 0.7126 0.0528 0.8375; C 0.0000 0.0881 0.7500; C 0.5686 0.1519 0.5563; C 0.0332 0.6431 0.6116; C 0.5809 0.9585 0.6044; C 0.1533 0.6408 0.8281; C 0.6951 0.9241 0.8270; C 0.0022 0.1521 0.8196; C 0.6768 0.2788 0.8519; C 0.7636 0.8307 0.8531; C 0.0070 0.0722 0.8937; C 0.6453 0.0014 0.5047; H 0.7730 0.0835 0.8577; H 0.0000 0.9859 0.7500; H 0.5750 0.2292 0.5196; H 0.0030 0.7149 0.6320; H 0.5963 0.8594 0.6126; H 0.7066 0.0286 0.5365; H 0.1415 0.3996 0.4936; H 0.1219 0.5515 0.4467"}, "gas": {"Dy(hfac)3(C4H6N2)2": {"search": "The learned potential OrbMol-v2 relaxed 24 shaken starts, with any groups turned, and no other isomer tried. DFT relaxed the shape that it has in the crystal's start, and the potential's lowest. The second ended lower, by 0.8 kJ/mol.", "ligand_atoms_at_bonding_distance": "Dy has 2 N and 6 O", "dipole_D": 3.23, "symmetry_within_0.3_Å": {"symmetry_number": 2, "is_chiral": true}, "lowest_modes_cm-1": "11 14 15 16 17 18 19 21 22 24 25 25", "structure_Å": "Dy -0.003 -0.080 0.077; F -1.267 -4.280 2.327; F -3.232 -3.298 2.250; F -2.815 -5.025 0.956; F -2.021 -4.051 -3.563; F -0.175 -2.905 -3.899; F -2.133 -1.938 -4.151; F 0.544 -1.001 4.881; F 2.111 0.449 5.398; F 2.616 -1.348 4.236; F 2.014 4.441 2.997; F 0.356 4.555 1.558; F 2.423 4.333 0.843; F -2.134 4.131 -1.401; F -1.545 4.135 -3.517; F -3.080 2.735 -2.809; F 3.692 1.556 -2.935; F 2.720 -0.047 -4.082; F 2.442 2.050 -4.672; O -1.292 -1.833 0.923; O -0.941 -1.201 -1.765; O 1.005 -0.438 2.156; O 1.042 1.938 0.693; O -1.138 1.564 -1.125; O 1.413 0.448 -1.694; N 2.521 -3.718 -1.210; N -2.675 2.513 2.791; N 1.476 -2.055 -0.192; N -1.614 0.926 1.672; C -1.784 -3.276 -0.921; C 1.539 1.726 3.025; C 0.314 2.186 -2.927; C 2.326 -4.115 0.100; C -2.694 1.383 3.589; C 1.679 -3.075 0.719; C -2.034 0.409 2.883; C 1.997 -2.475 -1.342; C -2.019 2.193 1.650; C -1.737 -2.909 0.432; C -1.383 -2.374 -1.918; C 1.376 0.335 3.085; C 1.366 2.415 1.817; C -0.835 2.265 -2.131; C 1.338 1.270 -2.650; C -2.274 -3.895 1.490; C -1.447 -2.827 -3.392; C 1.669 -0.386 4.417; C 1.559 3.946 1.812; C -1.900 3.325 -2.484; C 2.553 1.221 -3.599; C 3.157 -4.495 -2.263; C -3.240 3.813 3.113; H -2.179 -4.248 -1.200; H 1.851 2.267 3.914; H 0.414 2.848 -3.782; H 2.661 -5.080 0.463; H -3.167 1.378 4.564; H 1.348 -2.987 1.748; H -1.835 -0.622 3.156; H 2.011 -1.915 -2.271; H -1.857 2.895 0.838; H 2.619 -5.441 -2.414; H 3.129 -3.917 -3.194; H 4.203 -4.709 -2.003; H -2.784 4.209 4.032; H -4.328 3.736 3.251; H -3.031 4.502 2.287"}}}, "doubts": ["Some of these results are doubtful; see the notes after them."], "notes_on_the_results": {"doubts": ["The relaxed volume is unusually far from the measured one.", "Free Dy(hfac)3(C4H6N2)2 has 2 modes under 15 cm⁻¹ in size. Unless it's only a group's turning, such a mode swings too far in the harmonic model, and each may overstate the pressure two to four times."]}, "run_times": ["r²SCAN single point on a molecule, to choose its spin, in VASP (67 atoms): 252 s on 32 vCPUs (AMD EPYC).", "rev-vdW-DF2 relaxation of a crystal and its cell in VASP (134 atoms): 2,987 s on 16 vCPUs (AMD EPYC).", "rev-vdW-DF2 force constants of a crystal by finite differences in VASP, 3 runs (134 atoms): 4,019 to 5,494 s each on 16 vCPUs (AMD EPYC, Intel Xeon).", "phonons and free energies from the force constants, in Phonopy (134 atoms): 5 s on 4 vCPUs (Intel Xeon).", "single points on a crystal, up to r²SCAN+rVV10, in VASP (134 atoms): 1,433 s on 16 vCPUs (AMD EPYC).", "single points on a crystal, up to PBE0, in VASP (134 atoms): 13,351 s on 32 vCPUs (Intel Xeon).", "rev-vdW-DF2 single point on a molecule in its crystal's shape, in VASP (67 atoms): 200 s on 32 vCPUs (AMD EPYC).", "a search of a molecule's shapes, with the learned potential OrbMol-v2 (67 atoms): 218 s on 8 vCPUs (AMD EPYC).", "rev-vdW-DF2 relaxation of a molecule in VASP, 2 runs (67 atoms): 2,215 to 5,171 s each on 32 vCPUs (AMD EPYC).", "rev-vdW-DF2 force constants of a molecule by finite differences in VASP, 15 runs (67 atoms): 1,705 to 3,307 s each on 32 vCPUs (AMD EPYC, Intel Xeon).", "single points on a molecule, up to r²SCAN+rVV10, in VASP (67 atoms): 1,324 s on 32 vCPUs (AMD EPYC).", "single points on a molecule, up to PBE0, in VASP (67 atoms): 2,682 s on 32 vCPUs (Intel Xeon)."]}